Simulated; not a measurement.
{"formula": "MnCu7", "space_group": "Fm-3m", "property": "lattice thermal conductivity", "of": {"temperature_K": 600}, "method": {"name": "the phonons' Boltzmann equation with three-phonon, four-phonon and isotope scattering but none by electrons or spins, and wave-like tunnelling between branches, on forces from r²SCAN", "program": "The DFT code, phono3py 4.13 and FourPhonon 1.3, with our own scripts for the force constants", "known_error": "In our test on six metals, against the lattice's part in published calculations that have the electrons' scattering, three came within 15% and three were about 2 to 4 times too high, and four carbides and nitrides that we checked for their high values were 4 to 9 times too high."}, "notes": ["The conductivity is the ordered model's. Scattering by disorder is left out, so the disordered alloy's may be several times lower, above all where it mixes unlike masses.", "The conductivity is a mean over directions, for the perfect lattice as it is at 0 K, whether or not that survives to this temperature.", "The force constants were fitted to the forces in 32 randomly displaced supercells, without the long-range forces of Born charges, which need a gap.", "In r²SCAN the crystal has no gap, or one of under 0.1 eV. Heat that electrons carry, which is most of a good metal's, is left out, and so is their scattering of phonons. In our test, InAs, InSb and black phosphorus, whose calculated gaps are under 0.1 eV, came within 13% of their measured conductivities. Cu, TiC and θ-TaN came within 15% of the lattice's part in published calculations that have that scattering, but W was 4 times as high. Al was about 2 to 3.5 times as high as published even without it. TiN, HfN, TaC and NbC, which were checked for their high values, were 4 to 9 times as high as published lattice parts.", "The strongest bonds set the cubic forces' share, which says little of a loosely held atom.", "The carriers' medians are weighted by the heat that each mode carries, and that of the free path needn't be the product of the other two. These medians follow whichever modes still carry the heat, so more scattering can raise them.", "Branches are counted from the lowest at each wavevector.", "The phonons' mesh has 1,331 wavevectors, and a listed mode's share of the heat is that of all its equivalent wavevectors together. The modes nearest Γ also stand for the longer waves that the mesh misses, so their shares, and those of the lowest frequencies, depend on the mesh. The four-phonon rates are sampled at random, so the lifetime and share of a mode that is scattered mostly that way can be far off.", "Tunnelling between branches is in the conductivity, and is left out of the shares of the heat and of the medians. Tunnelling isn't calculated again for any figure in grains, with one isotope or without four-phonon scattering.", "The grains' walls are taken to scatter every phonon.", "This cell is nearly made up of copies of a smaller one, whose branches it folds together, so tunnelling's share isn't settled. In our test, on structures that a learned potential relaxed and with its forces, practically pure MgO, Si and AlN in cells of 16 to 64 atoms got 11 to 25% less conductivity than in their own cells, and up to 22% of it counted as tunnelling, against under 1%.", "The heat capacity and the diffusivity too are the vibrations' alone.", "The supercells' electrons are smeared by 0.2 eV, which weakens any anomaly that comes from the Fermi surface.", "Wavevectors q are in the reciprocal axes of the conventional cell.", "The remaining notes are on the crystal's structure and ground state.", "r²SCAN can give a metal moments that are too large, or that the real one lacks, and can choose the wrong order."], "caution": "Some of these results are doubtful; see the notes after them.", "values": {"conductivity_W_per_m_K": 3.3, "isotopically_pure_conductivity_W_per_m_K": 3.3, "conductivity_in_100_nm_grains_W_per_m_K": 3.1, "lattice_thermal_diffusivity_mm2_per_s": 0.96, "isochoric_heat_capacity_MJ_per_m3_K": 3.43, "heat_carriers": {"median_free_path_nm": 2.9, "median_speed_km_per_s": 2.3, "median_lifetime_ps": 1.3, "percent_of_heat_capacity_that_carries_half_the_heat": 4.7}, "frequency_below_which_heat_is_carried_cm-1": {"50%": 99, "90%": 178}, "percent_of_heat_by_frequency_cm-1": {"0 to 20": 2, "20 to 40": 15, "40 to 60": 9, "60 to 80": 14, "80 to 100": 10, "100 to 120": 11, "120 to 140": 14, "140 to 160": 8, "160 to 180": 7, "180 to 200": 5, "over 200": 4}, "percent_of_heat_by_branch": {"1": 19, "2": 14, "3": 22, "4": 5, "5": 4, "6": 3, "7 to 24": 33}, "modes_that_carry_the_most_heat": [{"branch": 3, "at": "q = (2/11, 0, 0)", "equivalent_wavevectors": 6, "frequency_cm-1": 39, "speed_km_per_s": 4.5, "lifetime_ps": 18, "percent_of_heat": 4.7}, {"branch": 3, "at": "q = (1/11, 1/11, 1/11)", "equivalent_wavevectors": 8, "frequency_cm-1": 40, "speed_km_per_s": 5.4, "lifetime_ps": 7.8, "percent_of_heat": 4.0}, {"branch": 3, "at": "q = (3/11, 1/11, 1/11)", "equivalent_wavevectors": 24, "frequency_cm-1": 70, "speed_km_per_s": 4.9, "lifetime_ps": 3.1, "percent_of_heat": 2.8}, {"branch": 1, "at": "q = (3/11, 1/11, 1/11)", "equivalent_wavevectors": 24, "frequency_cm-1": 34, "speed_km_per_s": 3.0, "lifetime_ps": 5.7, "percent_of_heat": 1.9}, {"branch": 3, "at": "q = (2/11, 2/11, 0)", "equivalent_wavevectors": 12, "frequency_cm-1": 62, "speed_km_per_s": 5.0, "lifetime_ps": 3.7, "percent_of_heat": 1.9}, {"branch": 1, "at": "q = (5/11, 3/11, 1/11)", "equivalent_wavevectors": 48, "frequency_cm-1": 51, "speed_km_per_s": 2.8, "lifetime_ps": 2.6, "percent_of_heat": 1.3}, {"branch": 2, "at": "q = (1/11, 1/11, 1/11)", "equivalent_wavevectors": 8, "frequency_cm-1": 17, "speed_km_per_s": 2.3, "lifetime_ps": 13, "percent_of_heat": 1.2}, {"branch": 1, "at": "q = (1/11, 1/11, 1/11)", "equivalent_wavevectors": 8, "frequency_cm-1": 17, "speed_km_per_s": 2.3, "lifetime_ps": 13, "percent_of_heat": 1.2}], "heat_capacity_weighted_anharmonic_linewidth_percent_of_frequency": 4.0, "cubic_forces_at_classical_thermal_displacements_percent_of_harmonic": 27, "four_phonon_percent_of_heat_carrying_phonons_scattering": 23, "tunnelling_percent_of_conductivity": null}, "structure": {"cell": {"a": 7.248}, "sites": [["Mn", "4a", 0, 0, 0], ["Cu", "4b", 0.5, 0.5, 0.5], ["Cu", "24d", 0, 0.25, 0.25]], "relaxed_in": "r²SCAN", "starting_structure": "an ordered model of a disordered alloy, made by putting other elements into a structure from the Materials Project or the Crystallography Open Database and relaxing it with the learned potential PET-OMat"}, "ground_state": {"method": "r²SCAN", "program": "dft", "energy_above_hull_meV_per_atom": 37, "magnetic_order": "antiferromagnetic"}, "notes_on_the_results": {"notes": ["The forces are those of the antiferromagnetic state that was calculated, at 0 K. Its spins then have less symmetry than the crystal, so the fit averages the force constants over their domains, and misses the harmonic forces by 0.9%. Heat that the spins carry is left out, and so is their scattering of phonons. That scattering would lower the lattice's part, above all where the spins are disordered.", "The conductivity would be 33% higher without four-phonon scattering, and 2% lower in the relaxation-time approximation.", "Our own correction for the longest sound waves, which phono3py's mesh samples poorly, gives 5% of the conductivity.", "At 600 K its phonons are strongly damped. Heat then also shifts their frequencies, which is left out, and can change the value by a third or more.", "A separate calculation of its harmonic spectrum, by frozen waves, found no imaginary mode at its own wavevectors.", "The remaining notes are on the crystal's structure and ground state.", "In its magnetic order, a distortion strains the crystal by up to 0.5%, which is averaged out in the structure that is given."]}, "run_times": {"this_property": ["Drawing of randomly displaced supercells: 1 s on 4 vCPUs (AMD EPYC).", "r²SCAN single point, 36 runs (spin-polarised): from 86 s (48 atoms, 36 k-points) to 4.9 min (80 atoms, 48 k-points) on 16 vCPUs (AMD EPYC), summing to 89 min.", "phono3py and FourPhonon, phonon Boltzmann transport with three-phonon scattering and randomly sampled four-phonon processes, after a fit of force constants to given forces (8 atoms, 1,331 three-phonon q-points): 97 s on 16 vCPUs (AMD EPYC).", "Together these used 24 vCPU-hours."]}}